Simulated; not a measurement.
{"formula": "Sr14Sn3As12", "space_group": "R3", "property": "Bader charges", "method": {"name": "r²SCAN+rVV10, with Bader's analysis of the density", "program": "our DFT code", "known_error": "In our tests on over 100 crystals, our DFT code's and VASP's mean charges of an element differed by 0.01 e in the median, and by about 0.3 e at most, in perchlorates, where our DFT code's match a calculation with all the electrons."}, "notes": ["Sites are numbered by element in the order of the structure's list, and are given only where an element's atoms differ by 0.05 e or more.", "A Bader charge is not an oxidation state: in a salt it's usually smaller, and in an alloy it also counts how the atoms share the space.", "Our own script averages the atoms' charges, and gives any maximum of the density on a bond between two like atoms of a non-metal or metalloid to those atoms.", "The values leave out spin–orbit coupling.", "The remaining notes are on the crystal's structure and ground state.", "The gap in r²SCAN+rVV10 is typically 20 to 30% too narrow, by our tests."], "values": {"mean_charges_e": {"Sr": 1.4, "Sn": 0.34, "As": -1.72}, "charges_of_unlike_sites_e": {"Sn1": 0.26, "Sn2": 0.52, "Sn3": 0.23, "As1": -2.03, "As2": -1.58, "As3": -1.55, "As4": -1.71}, "mean_basin_volumes_Å3": {"Sr": 20.4, "Sn": 26.6, "As": 40.3}}, "structure": {"cell": {"a": 13.058, "c": 17.267}, "sites": [["Sr", "3a", 0, 0, 0], ["Sr", "3a", 0, 0, 0.2139], ["Sr", "9b", 0.0423, 0.4435, 0.8244], ["Sr", "9b", 0.046, 0.5951, 0.5825], ["Sr", "9b", 0.0476, 0.5972, 0.0881], ["Sr", "9b", 0.0721, 0.4771, 0.3423], ["Sn", "3a", 0, 0, 0.4011], ["Sn", "3a", 0, 0, 0.5653], ["Sn", "3a", 0, 0, 0.792], ["As", "9b", 0.1605, 0.7094, 0.768], ["As", "9b", 0.1671, 0.4629, 0.0086], ["As", "9b", 0.1694, 0.7205, 0.2627], ["As", "9b", 0.1705, 0.4564, 0.5278]], "relaxed_in": "r²SCAN+rVV10", "starting_structure": "a calculated one from the Materials Project"}, "ground_state": {"method": "r²SCAN+rVV10", "program": "our DFT code", "energy_above_hull_meV_per_atom": 0, "magnetic_order": "none"}, "run_times": {"this_property": ["Our DFT code, r²SCAN+rVV10 single point with Bader charges (29 atoms, 54 k-points): 34 s on 16 vCPUs (AMD EPYC)."]}}